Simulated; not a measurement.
{"title": "A matched pair for the selective deposition of Ga₂O₃: GaMe₃, with SiMe₃(NMe₂) as the inhibitor, on Mo(110) and on SiO₂", "precursor": "GaMe₃ [trimethylgallium]", "inhibitor": "SiMe₃(NMe₂) [(dimethylamino)trimethylsilane]", "co-reactant": "H₂O [water]", "series": ["Selective deposition: each precursor, after SiMe₃(NMe₂) [(dimethylamino)trimethylsilane], on two surfaces. The first is bare Mo(110), and the second is amorphous SiO₂ with 4.1 OH per nm²"], "method": "Plane-wave PAW DFT, on periodic slabs. Learned potentials quenched any glass and proposed the poses and paths, and r²SCAN+rVV10 refined the lowest, so it gives the structures, bond lengths and charges. The other functionals' energies are single points on those structures, with hybrids only where the slab has a gap. A lower pose or path may exist, and only a few sorts of first reaction were searched. On a layer those were up to three sorts at what is left of the surface, and one attack on the inhibitor.", "known_errors": "Such calculations failed our test of whether they predict a measured selectivity. A kinetic rule, which we fixed beforehand, turned their energies into a call of growth on one surface, on the other, or with no selectivity. It was right for 22 of 50 published cases (44%), where always saying “no selectivity” is right for 25. Of the 25 selective cases it got 6 and had 3 backwards, and it called 9 of the other 25 selective. Where all the functionals agreed it was right for 19 of 38. On 24 further cases it got 11, as does that same guess. This tests the slabs, the energies and that rule together, and says nothing of any one energy's accuracy. The simpler comparisons of rates that are given here weren't tested themselves, and neither they nor the methods' agreement should be read as a forecast of whether or where a film grows. Each surface is one small, ideal patch, which is taken to stay as it is. A rate is that of the most reactive site that was found, however scarce, so a face with few such sites can seem as reactive as one with many. Steps, grain boundaries, dirt, later reactions, the precursor's decomposition in the gas and the growth of nuclei are left out, so a ratio of first steps' rates isn't a film's selectivity. This method's transition states missed our check against measurements: r²SCAN+rVV10 put 18 of 19, mostly of small molecules on silicon and metals, lower against the gas than experiments do, and was off by 0.38 eV on average (76% of their mean size, or 3.7 decades in a rate at 250 °C), and rev-vdW-DF2 by 0.30 eV (59%). A second check judged r²SCAN+rVV10's mean errors by pass marks that we fixed beforehand. Its measurements are mostly of small molecules, and its desorptions mostly of weakly bound ones, near 200 K. The 55 free-energy barriers to desorption from metals were 22% off, mostly too high, which passes, but is no better than guessing one value for all (rev-vdW-DF2 was 30% off, mostly too low, and misses). Without Au and Ag r²SCAN+rVV10's error is 32%, which would miss. The 31 on bare oxides and graphite were 18% off, which passes (rev-vdW-DF2 was 29% off, and misses). The 20 prefactors of desorption were 1.5 decades off, mostly too high, which only just passes, but is no better than guessing one value for all. The 16 free-energy barriers to a first reaction on metals were 26% off, mostly too low, which misses (rev-vdW-DF2 was 26% off, mostly too low, and misses). The 14 free-energy barriers to a layer's decomposition on metals were 51% off, mostly too high, which misses, and is no better than guessing one value for all (rev-vdW-DF2 was 50% off, and misses). The worst was four times too high, in a perfect layer that left its fragments no free site, and 3 more layers gave no value. The 10 chances that a precursor reacts at a collision were 4.2 decades off, too high in 8, which misses, and is no better than guessing one value for all (rev-vdW-DF2 was 4.0 decades off, too high in 8, and misses). About half of those references are our estimates from the dose that saturates a face, whereas the calculation is for its best site. The 12 chances that H₂ or CH₄ reacts at a collision with a metal were 1.6 decades off, too high in 12, which passes (rev-vdW-DF2 was 1.0 decades off, too high in 10, and passes). The 43 full layers' densities were 27% off, which misses. On metals the outcome was right for 42 of 43 molecules that react on heating, and 18 of 27 that leave whole, which misses. Another 5 of its slowest cases hadn't ended. No rate was checked for a precursor of Mo, Ru or Hf, on a native oxide, or for any precursor on a layer. The SiO₂ slab isn't in its lowest form. The values here count from the slab as it was prepared, unless they say otherwise.", "definitions": "Energies are electronic ones, in eV, with no zero-point term. A binding energy, a top and a reaction energy count from the surface and the molecule apart, and are negative where they lie lower. A reaction's top is its highest saddle, or what stands in for one, and its products may lie higher still. Its barrier is that top above the whole molecule's bound state, as it's given. No barrier was searched between that state and the gas or a path's start, so the desorption barrier is taken as the binding's size. A reaction's values are those of the site where its path was followed, and its product may lie lower at another. A table of the fastest reaction's rates takes each method's own fastest at each temperature. But on a layer each reaction's way in from the gas was followed too, and gives the top where it's the harder step. A layer's loss counts from the intact layer, with any co-reactant apart. It's that of one of the better-held molecules, so a weaker one may go sooner, and the last ones later. A method that has no value for it is given r²SCAN+rVV10's in the fates. Those and the uptakes are a freshly dosed layer's, before any co-reactant. A star marks what is bound to the surface, and ·H a molecule or ligand that has taken up a hydrogen.", "rates": {"about": "Rates are by transition-state theory, from each named method's energies on r²SCAN+rVV10's structures, with a value for each temperature. The spread is the range of the methods' logarithms. rev-vdW-DF2 and optB88-vdW are close kin, so their agreement shows little. Gases are ideal, with their translation, rigid rotation, symmetry number and spin. Calculated vibrations are r²SCAN+rVV10's harmonic ones, of the whole molecule and of the surface's light atoms that it engages. A small imaginary one counts as real, and any under 50 cm⁻¹ is raised to that. Estimated vibrations come from a rule of ours, which turns a gas's rigid motions into soft vibrations and is fitted to calculated ones, so their prefactors are only typical ones. On 919 calculated states, most of them outside that fit, it misses the free energy's thermal part by 12% on average (about 13-fold in a rate at 280 °C), and by far more with bulky ligands, so it's shifted to match a like calculated state where there is one. For a bulky precursor that is bonded or reacting on an insulator's layer, that shift instead comes from fits of ours to how tightly its structure is held, made on about 4,000 calculated states. With each face left out in turn, they miss those states' thermal part by 5% on average (about threefold in a rate at 250 °C). They're less sure in the most crowded states, and at a top that is no saddle. On a conductor's layer the same fits are used, and are less sure, since they were made on insulators. They're corrected there by half of their mean miss on the clean face, for that precursor or else for others. Every site is taken to cover 0.2 nm², to match the calculated one, to ignore its neighbours and to trap each molecule that strikes it while it's empty. Desorption follows from that by detailed balance. “At once” marks a constant over kT/h, about 10¹³ s⁻¹, where this theory fails and no spread is given. A reaction's rate is how fast an unreacted site is converted for good, if that were its only reaction. A product can fall back until its by-product leaves, or until a further step uses it up, which is assumed to take a second. Only the time that a site spends unreacted is counted, so a rate can exceed that step's. A reaction with no barrier, whose product lies below the bound molecule, is taken straight from the gas, with no wait as that molecule, so its rate is an upper limit. A layer's group that leaves as a molecule counts as lost only once it's in the gas. An H atom that splits off an arriving molecule on a metal is assumed not to return. The rate includes the wait for a molecule, so it can't exceed the collisions, and methods that all reach that limit may still differ on the barrier. Tunnelling, other conformers and a weakly bound molecule's free gliding are left out, so the spread isn't the whole error. These are single steps on an ideal face, and not rates of growth.", "celsius": [150, 250, 350], "pressures_Pa": {"precursor": 10, "inhibitor": 100, "co-reactant": 100}}, "surfaces": {"Mo(110)": {"is": "bare Mo(110)", "work_function_eV": {"r²SCAN+rVV10": 4.74}}, "SiO₂": {"is": "amorphous SiO₂ with 4.1 OH per nm²", "note": "This is one patch of 1.5 nm² of one glass, whose sites differ from each other and from other patches'. It has strained small rings, and hollows about 5 Å deep.", "slab's_band_edges_from_the_vacuum_eV": {"r²SCAN+rVV10": {"highest_filled": -8.15, "lowest_empty": -1.93}, "HSE06-D3(BJ)": {"highest_filled": -9.09, "lowest_empty": -1.75}}}}, "precursor_on_the_clean_surfaces": {"Mo(110)": {"cell": "1.12 nm², 64 atoms before the gas, 3×3 k-points and 510 eV", "doubts": ["Some of these results are doubtful; see the notes after them."], "whole_molecule": {"held_by": "3 bonds between its Ga and the face's Mo and 3 bonds between its C and the face's Mo", "shortest_distances_Å": {"its Ga to the face's Mo": 2.7, "its C to the face's Mo": 2.58}, "its_most_stretched_bond": "Ga–C, by 4%", "bader_charge_of_the_bound_molecule_e": -0.54, "binding_energy_eV": {"r²SCAN+rVV10": -1.99, "rev-vdW-DF2": -1.65, "optB88-vdW": -1.59, "spread": "0.40 eV (20%)"}, "vibrations": "calculated", "desorption": {"log10_prefactor_per_second_at_250_C": 19.2, "log10_rate_constant_per_second": {"r²SCAN+rVV10": [-4.3, 0.2, 3.2], "rev-vdW-DF2": [-0.3, 3.5, 6.0], "optB88-vdW": [0.5, 4.1, 6.5], "spread": [4.8, 3.9, 3.3]}}}, "fastest_reaction_by_r²SCAN+rVV10_at_250_C": {"equation": "GaMe₃ → GaMe₂* + Me*", "doubts": ["Some of these results are doubtful; see the notes after them."], "sort": "scission of its Ga–Me bond", "bader_charge_of_the_gas's_atoms_at_its_end_e": -0.86, "reaction_energy_eV": {"r²SCAN+rVV10": -2.89, "rev-vdW-DF2": -2.57, "optB88-vdW": -2.48, "spread": "0.41 eV (14%)"}, "vibrations": "calculated", "notes_on_the_results": {"doubts": ["No barrier was found on the path to its product, so its rate is an upper limit."]}}, "other_reactions": [{"equation": "GaMe₃ → C₃H₈Ga* + H*, by C–H scission", "r²SCAN+rVV10": {"reaction_energy_eV": -2.44}}], "notes_on_the_results": {"doubts": ["The search for poses also met a reacted state (GaMe₃ → GaCH₃* + CH₃* + CH₃*) at about -3.8 eV in r²SCAN+rVV10, below the bound molecule and every product on the surface that is given. No path to it is given, so the molecule may be held more firmly than these values and rates suggest."]}}, "SiO₂": {"cell": "1.45 nm², 101 atoms before the gas, 1×1 k-points and 540 eV", "whole_molecule": {"held_by": "1 bond between its Ga and the face's O", "shortest_distances_Å": {"its Ga to the face's O": 2.28}, "bader_charge_of_the_bound_molecule_e": 0.02, "binding_energy_eV": {"r²SCAN+rVV10": -0.8, "rev-vdW-DF2": -0.57, "optB88-vdW": -0.76, "HSE06-D3(BJ)": -0.73, "ωB97M-V": -0.8, "spread": "0.23 eV (29%)"}, "vibrations": "calculated", "desorption": {"log10_prefactor_per_second_at_250_C": 17.9, "log10_rate_constant_per_second": {"r²SCAN+rVV10": [9.7, 11.3, 12.3], "rev-vdW-DF2": [12.5, "at once", "at once"], "optB88-vdW": [10.2, 11.7, 12.7], "HSE06-D3(BJ)": [10.6, 12.0, 12.9], "ωB97M-V": [9.8, 11.4, 12.4], "spread": [2.8, null, null]}}}, "fastest_reaction_by_r²SCAN+rVV10_at_250_C": {"equation": "O–H* + GaMe₃ → O–GaMe₂* + CH₄", "sort": "exchange of its Me with the face's O–H", "lengths_at_its_top_Å": {"O–H, parting": 1.23, "Ga–C, parting": 2.15, "H–C, forming": 1.41, "Ga–O, forming": 3.04}, "reaction_energy_with_the_by_product_in_the_gas_eV": {"r²SCAN+rVV10": -1.68, "rev-vdW-DF2": -1.6, "optB88-vdW": -1.73, "HSE06-D3(BJ)": -1.64, "ωB97M-V": -1.62, "spread": "0.13 eV (8%)"}, "desorption_barrier_of_the_by_product_eV": {"r²SCAN+rVV10": 0.11, "rev-vdW-DF2": 0.07, "optB88-vdW": 0.12, "HSE06-D3(BJ)": 0.09, "ωB97M-V": 0.11, "spread": "0.05 eV (45%)"}, "vibrations": "calculated", "log10_prefactor_per_second_at_250_C": 12.7}}}, "inhibitor_on_the_clean_surfaces": {"Mo(110)": {"cell": "1.12 nm², 64 atoms before the gas, 3×3 k-points and 510 eV", "whole_molecule": {"held_by": "1 bond between its N and the face's Mo", "shortest_distances_Å": {"its N to the face's Mo": 2.45}, "its_most_stretched_bond": "Si–N, by 5%", "bader_charge_of_the_bound_molecule_e": -0.12, "binding_energy_eV": {"r²SCAN+rVV10": -1.33, "rev-vdW-DF2": -1.1, "optB88-vdW": -1.15, "spread": "0.23 eV (17%)"}, "vibrations": "calculated", "desorption": {"log10_prefactor_per_second_at_250_C": 18.6, "log10_rate_constant_per_second": {"r²SCAN+rVV10": [3.2, 6.1, 8.1], "rev-vdW-DF2": [5.9, 8.4, 10.0], "optB88-vdW": [5.3, 7.9, 9.6], "spread": [2.7, 2.3, 1.9]}}}, "fastest_reaction_by_r²SCAN+rVV10_at_250_C": {"equation": "SiMe₃(NMe₂) → C₅H₁₄NSi* + H*, by C–H scission", "doubts": ["Some of these results are doubtful; see the notes after them."], "sort": "scission of one of its C–H bonds", "lengths_at_its_top_Å": {"C–H, parting": 1.43}, "bader_charge_of_the_gas's_atoms_at_its_end_e": -1.11, "reaction_energy_eV": {"r²SCAN+rVV10": -2.35, "rev-vdW-DF2": -2.03, "optB88-vdW": -1.97, "spread": "0.38 eV (16%)"}, "vibrations": "calculated", "log10_prefactor_per_second_at_250_C": 12.0, "notes_on_the_results": {"doubts": ["Its reaction energy is that of a lower form of the product, to which no way was calculated."]}}, "other_reactions": [{"equation": "SiMe₃(NMe₂) → SiC₄H₁₂N* + CH₃*", "doubts": ["Some of these results are doubtful; see the notes after them."], "r²SCAN+rVV10": {"reaction_energy_eV": -2.36}, "notes_on_the_results": {"doubts": ["Its reaction energy is that of a lower form of the product, to which no way was calculated."]}}, {"equation": "SiMe₃(NMe₂) → SiMe₃* + NMe₂*", "doubts": ["Some of these results are doubtful; see the notes after them."], "r²SCAN+rVV10": {"reaction_energy_eV": -2.42}, "notes_on_the_results": {"doubts": ["No path was found.", "On its path the molecule comes near its periodic image, so the values include that contact."]}}]}, "SiO₂": {"cell": "1.45 nm², 101 atoms before the gas, 1×1 k-points and 540 eV", "whole_molecule": {"held_by": "1 hydrogen bond between its N and the face's H", "shortest_distances_Å": {"its N to the face's H": 1.61}, "its_most_stretched_bond": "Si–N, by 3%", "bader_charge_of_the_bound_molecule_e": 0.12, "binding_energy_eV": {"r²SCAN+rVV10": -1.08, "rev-vdW-DF2": -1.06, "optB88-vdW": -1.3, "HSE06-D3(BJ)": -1.18, "ωB97M-V": -1.06, "spread": "0.24 eV (22%)"}, "vibrations": "calculated", "desorption": {"log10_prefactor_per_second_at_250_C": 18.4, "log10_rate_constant_per_second": {"r²SCAN+rVV10": [6.5, 8.8, 10.3], "rev-vdW-DF2": [6.8, 9.0, 10.5], "optB88-vdW": [4.0, 6.7, 8.6], "HSE06-D3(BJ)": [5.4, 7.9, 9.6], "ωB97M-V": [6.9, 9.1, 10.6], "spread": [2.9, 2.4, 2.0]}}}, "fastest_reaction_by_r²SCAN+rVV10_at_250_C": {"equation": "O–H* + SiMe₃(NMe₂) → O–SiMe₃* + HNMe₂", "doubts": ["Some of these results are doubtful; see the notes after them."], "sort": "exchange of its NMe₂ with the face's O–H", "lengths_at_its_top_Å": {"O–H, parting": 2.16, "H–N, forming": 1.02, "Si–O, forming": 1.93}, "reaction_energy_with_the_by_product_in_the_gas_eV": {"r²SCAN+rVV10": -0.99, "rev-vdW-DF2": -0.92, "optB88-vdW": -1.02, "HSE06-D3(BJ)": -1.01, "ωB97M-V": -1.0, "spread": "0.10 eV (10%)"}, "desorption_barrier_of_the_by_product_eV": {"r²SCAN+rVV10": 0.51, "rev-vdW-DF2": 0.47, "optB88-vdW": 0.66, "HSE06-D3(BJ)": 0.54, "ωB97M-V": 0.54, "spread": "0.19 eV (37%)"}, "vibrations": "calculated", "log10_prefactor_per_second_at_250_C": 12.1, "notes_on_the_results": {"doubts": ["An approximate top stands in for its transition state, so its rate is rough.", "Its top is a saddle that a separate search of ours found, and wasn't converged again here."]}}}}, "inhibitor_layers": {"Mo(110)": {"form": "a layer of SiC₅H₁₄N from SiMe₃(NMe₂), held by C–Mo and N–Mo bonds (SiMe₃(NMe₂) → SiC₅H₁₄N* + ½ H₂)", "molecules_in_the_cell": 3, "molecules_per_nm2": 2.0, "height_Å": 5.5, "bonds_to_the_face": {"C–Mo": {"for_each_molecule": 2.3, "mean_Å": 2.36}, "N–Mo": {"for_each_molecule": 1.0, "mean_Å": 2.44}}, "share_of_the_face_hidden_from_above": 0.82, "widest_opening_from_above_Å": 1.9, "widest_opening_with_one_missing_Å": 7.2, "energy_of_adding_the_first_eV": {"r²SCAN+rVV10": -1.64, "rev-vdW-DF2": -1.46, "optB88-vdW": -1.42, "spread": "0.22 eV (13%)"}, "loss_by_heat": {"equation": "C₅H₁₄NSi* → CH₂* + C₄H₁₂NSi*", "doubts": ["Only the scission of one of each molecule's Si–C bonds was searched. Its other bonds may part far sooner.", "Some of these results are doubtful; see the notes after them."], "reaction_energy_eV": {"r²SCAN+rVV10": -0.34, "rev-vdW-DF2": -0.27, "optB88-vdW": -0.13, "spread": "0.21 eV (62%)"}, "vibrations": "calculated and estimated", "log10_rate_of_crossing_its_top_per_molecule_per_second": {"r²SCAN+rVV10": [9.5, 10.1, 10.5], "rev-vdW-DF2": [9.8, 10.3, 10.7], "optB88-vdW": [8.6, 9.4, 9.9], "spread": [1.2, 0.9, 0.8]}, "notes_on_the_results": {"doubts": ["By r²SCAN+rVV10 at 250 °C its product mostly falls back, so its rate of crossing is an upper limit on its decomposing by this path.", "In C₅H₁₄NSi* → CH₂* + C₄H₁₂NSi* nothing was followed to the gas. Its products lie where the path ended, which may be far above their lowest places. So the molecule may decompose nearly as fast as it crosses that top."]}}, "loss_by_H₂O": {"equation": "C₅H₁₄NSi* + H₂O → SiMe₃(NMe₂) + OH*", "doubts": ["Some of these results are doubtful; see the notes after them."], "reaction_energy_with_the_by_product_in_the_gas_eV": {"r²SCAN+rVV10": 0.45, "rev-vdW-DF2": 0.39, "optB88-vdW": 0.39, "spread": "0.06 eV (13%)"}, "the_same_with_the_product_settled_to_a_lower_form_which_the_rates_do_not_use_eV": {"r²SCAN+rVV10": -0.12, "rev-vdW-DF2": -0.11, "optB88-vdW": -0.07, "spread": "0.05 eV (42%)"}, "vibrations": "calculated", "log10_rate_per_molecule_per_second": {"r²SCAN+rVV10": [1.1, 1.3, 1.6], "rev-vdW-DF2": [0.4, 0.8, 1.1], "optB88-vdW": [1.3, 1.5, 1.7], "spread": [0.9, 0.7, 0.6]}, "notes_on_the_results": {"doubts": ["This is of H₂O's binding. The face has rearranged under the bound molecule, in that 1 of its Mo–H and 1 of its Mo–C bonds parted. The binding includes that, and no barrier to it was searched for.", "The layer is crowded, in that its weakest molecule gains 0.4 eV less than a lone one in r²SCAN+rVV10. Any one molecule's loss can relieve that, so a fast loss may only thin the layer."]}}}, "SiO₂": {"form": "a layer of SiC₃H₉ from SiMe₃(NMe₂), held by Si–O bonds, in place of some of the face's H (SiMe₃(NMe₂) + H* → SiC₃H₉* + C₂H₇N)", "molecules_in_the_cell": 4, "molecules_per_nm2": 2.8, "height_Å": 3.1, "bonds_to_the_face": {"Si–O": {"for_each_molecule": 1.0, "mean_Å": 1.67}}, "share_of_the_face_hidden_from_above": 0.79, "widest_opening_from_above_Å": 3.2, "widest_opening_with_one_missing_Å": 5.1, "face's_protons_left_in_the_cell": {"O–H": 2}, "energy_of_adding_the_first_eV": {"r²SCAN+rVV10": -1.06, "rev-vdW-DF2": -0.97, "optB88-vdW": -1.11, "HSE06-D3(BJ)": -1.12, "ωB97M-V": -1.06, "spread": "0.15 eV (14%)"}, "loss_by_heat": {"equation": "C₃H₉OSi* + H* → C₃H₁₀OSi", "doubts": ["Some of these results are doubtful; see the notes after them."], "reaction_energy_with_the_by_product_in_the_gas_eV": {"r²SCAN+rVV10": 2.16, "rev-vdW-DF2": 1.95, "optB88-vdW": 2.21, "HSE06-D3(BJ)": 2.31, "ωB97M-V": 2.17, "spread": "0.36 eV (17%)"}, "vibrations": "calculated and estimated", "log10_rate_per_molecule_per_second": {"r²SCAN+rVV10": [-5.6, -1.4, 1.1], "rev-vdW-DF2": [-3.7, -0.4, 1.9], "optB88-vdW": [-6.0, -1.5, 1.2], "HSE06-D3(BJ)": [-7.2, -2.5, 0.2], "ωB97M-V": [-5.7, -1.7, 0.8], "spread": [3.5, 2.1, 1.7]}, "notes_on_the_results": {"doubts": ["Its top has no imaginary vibration among the atoms that were moved, so it's very flat, or needs more of the face to move.", "A path with a saddle 0.28 eV lower was passed over, for its poorer product or its other stages.", "The step C₃H₉OSi* + H* → C₃H₁₀OSi uses up a cell's 2 remaining acidic H, so by itself it can take at most 2 of its 4 molecules, and only thins the layer.", "The layer is crowded, in that its weakest molecule gains 0.4 eV less than a lone one in r²SCAN+rVV10. Any one molecule's loss can relieve that, so a fast loss may only thin the layer."]}}, "loss_by_H₂O": {"equation": "C₃H₉Si* + H₂O → C₃H₁₀OSi + H*", "doubts": ["Some of these results are doubtful; see the notes after them."], "reaction_energy_with_the_by_product_in_the_gas_eV": {"rev-vdW-DF2": 0.29, "optB88-vdW": 0.51, "HSE06-D3(BJ)": 0.46, "ωB97M-V": 0.45}, "vibrations": "calculated", "log10_rate_per_molecule_per_second": {"rev-vdW-DF2": [-12.5, -9.8], "HSE06-D3(BJ)": [-14.0, -11.0, -9.0], "ωB97M-V": [-13.4, -10.5, -8.6]}, "notes_on_the_results": {"doubts": ["The layer is crowded, in that its weakest molecule gains 0.4 eV less than a lone one in r²SCAN+rVV10. Any one molecule's loss can relieve that, so a fast loss may only thin the layer."]}}}}, "precursor_on_a_full_layer": {"Mo(110)": {"note": "These take the layer as given, though r²SCAN+rVV10 doesn't show it to stay at 150 or 250 or 350 °C.", "cell": "1.54 nm², with 151 atoms in the slab and its layer, 2×2 k-points and a cutoff of 510 eV", "doubts": ["Some of these results are doubtful; see the notes after them."], "whole_molecule": {"held_by": "no bond or hydrogen bond, going by distances", "shortest_distances_Å": {"its Ga to an inhibitor's H": 2.35}, "height_of_its_Ga_above_the_undisturbed_layer's_highest_heavy_atom_Å": 0.7, "bader_charge_of_the_bound_molecule_e": -0.02, "binding_energy_eV": {"r²SCAN+rVV10": -0.45, "rev-vdW-DF2": -0.35, "optB88-vdW": -0.52, "spread": "0.17 eV (38%)"}, "vibrations": "estimated", "desorption": {"log10_prefactor_per_second_at_250_C": 16.1, "log10_rate_constant_per_second": {"r²SCAN+rVV10": [12.1, 12.8, "at once"], "rev-vdW-DF2": ["at once", "at once", "at once"], "optB88-vdW": [11.3, 12.2, 12.8]}}}, "notes_on_the_results": {"doubts": ["The whole precursor also has a lower state between the inhibitors. In r²SCAN+rVV10 it lies at -0.94 eV from the gas, and a held structure on that way in at -0.45. The rates don't wait in it, and so may be too high where it's cool."]}}, "SiO₂": {"note": "These take the layer as given, though r²SCAN+rVV10 doesn't show it to stay at 350 °C.", "cell": "1.45 nm², with 149 atoms in the slab and its layer, 1×1 k-points and a cutoff of 540 eV", "whole_molecule": {"held_by": "no bond or hydrogen bond, going by distances", "shortest_distances_Å": {"its Ga to the face's O": 3.23}, "height_of_its_Ga_above_the_undisturbed_layer's_highest_heavy_atom_Å": -0.5, "bader_charge_of_the_bound_molecule_e": 0.01, "binding_energy_eV": {"r²SCAN+rVV10": -0.52, "rev-vdW-DF2": -0.4, "optB88-vdW": -0.69, "HSE06-D3(BJ)": -0.53, "ωB97M-V": -0.62, "spread": "0.29 eV (56%)"}, "vibrations": "estimated", "desorption": {"log10_prefactor_per_second_at_250_C": 16.1, "log10_rate_constant_per_second": {"r²SCAN+rVV10": [11.2, 12.2, 12.8], "rev-vdW-DF2": [12.7, "at once", "at once"], "optB88-vdW": [9.3, 10.6, 11.5], "HSE06-D3(BJ)": [11.1, 12.0, 12.7], "ωB97M-V": [10.0, 11.2, 12.0], "spread": [3.4, null, null]}}}, "fastest_reaction_by_r²SCAN+rVV10_at_250_C": {"equation": "O–H* + GaMe₃ → O–GaMe₂* + CH₄", "sort": "exchange of its Me with the face's O–H", "lengths_at_its_top_Å": {"O–H, parting": 1.25, "Ga–C, parting": 2.16, "H–C, forming": 1.36, "Ga–O, forming": 2.22}, "reaction_energy_with_the_by_product_in_the_gas_eV": {"r²SCAN+rVV10": -1.02, "rev-vdW-DF2": -0.79, "optB88-vdW": -1.03, "HSE06-D3(BJ)": -0.91, "ωB97M-V": -1.09, "spread": "0.30 eV (29%)"}, "desorption_barrier_of_the_by_product_eV": "The products lie under 0.1 eV higher apart than where the path ended, which may be a strained state.", "vibrations": "calculated and estimated", "log10_prefactor_per_second_at_250_C": 9.0}, "other_reactions": [{"equation": "O–[C₃H₉Si]* + GaMe₃ → O–GaMe₂* + [C₃H₉Si]Me, where the inhibitor's group is in square brackets", "r²SCAN+rVV10": {"reaction_energy_with_the_by_product_in_the_gas_eV": 0.26}}]}}, "precursor_on_a_layer_with_one_molecule_missing": {"Mo(110)": {"note": "These take the layer as given, though r²SCAN+rVV10 doesn't show it to stay at 150 or 250 or 350 °C.", "cell": "1.54 nm², with 130 atoms in the slab and its layer, 2×2 k-points and a cutoff of 510 eV", "not_searched": ["No further reaction was searched, since in the learned potential the precursor reacts freely with the face itself."], "whole_molecule": {"held_by": "bonding of its Ga to the face's Mo and bonding of its C to the face's Mo", "shortest_distances_Å": {"its Ga to the face's Mo": 2.71}, "height_of_its_Ga_above_the_undisturbed_layer's_highest_heavy_atom_Å": -2.6, "bader_charge_of_the_bound_molecule_e": -0.64, "binding_energy_eV": {"r²SCAN+rVV10": -1.96, "rev-vdW-DF2": -1.66, "optB88-vdW": -1.68, "spread": "0.30 eV (15%)"}, "vibrations": "estimated", "desorption": {"log10_prefactor_per_second_at_250_C": 18.3, "log10_rate_constant_per_second": {"r²SCAN+rVV10": [-4.3, 0.0, 3.0], "rev-vdW-DF2": [-0.7, 2.9, 5.4], "optB88-vdW": [-1.0, 2.7, 5.2], "spread": [3.6, 2.9, 2.4]}}}, "fastest_reaction_by_r²SCAN+rVV10_at_250_C": {"equation": "GaMe₃ → its products* (Ga–C parted)", "doubts": ["Some of these results are doubtful; see the notes after them."], "sort": "the reaction of a pose as DFT relaxed it", "reaction_energy_eV": {"r²SCAN+rVV10": -3.74, "rev-vdW-DF2": -3.41, "optB88-vdW": -3.29, "spread": "0.45 eV (12%)"}, "vibrations": "estimated", "notes_on_the_results": {"doubts": ["No barrier was found on the path to its product, so its rate is an upper limit.", "That nothing hinders its way from the gas is the learned potential's finding alone."]}}}, "SiO₂": {"note": "These take the layer as given, though r²SCAN+rVV10 doesn't show it to stay at 350 °C.", "cell": "1.45 nm², with 137 atoms in the slab and its layer, 1×1 k-points and a cutoff of 540 eV", "whole_molecule": {"held_by": "bonding of its Ga to the face's O", "shortest_distances_Å": {"its Ga to the face's O": 2.26}, "height_of_its_Ga_above_the_undisturbed_layer's_highest_heavy_atom_Å": 0.0, "bader_charge_of_the_bound_molecule_e": -0.02, "binding_energy_eV": {"r²SCAN+rVV10": -0.65, "rev-vdW-DF2": -0.48, "optB88-vdW": -0.69, "HSE06-D3(BJ)": -0.63, "ωB97M-V": -0.67, "spread": "0.21 eV (32%)"}, "vibrations": "estimated", "desorption": {"log10_prefactor_per_second_at_250_C": 17.8, "log10_rate_constant_per_second": {"r²SCAN+rVV10": [11.5, 12.8, "at once"], "rev-vdW-DF2": ["at once", "at once", "at once"], "optB88-vdW": [11.0, 12.3, "at once"], "HSE06-D3(BJ)": [11.8, 12.9, "at once"], "ωB97M-V": [11.3, 12.6, "at once"]}}}, "fastest_reaction_by_r²SCAN+rVV10_at_250_C": {"equation": "O–H* + GaMe₃ → O–GaMe₂* + CH₄", "sort": "exchange of its Me with the face's O–H", "lengths_at_its_top_Å": {"O–H, parting": 1.16, "Ga–C, parting": 2.2, "H–C, forming": 1.48, "Ga–O, forming": 2.12}, "reaction_energy_with_the_by_product_in_the_gas_eV": {"r²SCAN+rVV10": -1.54, "rev-vdW-DF2": -1.31, "optB88-vdW": -1.52, "HSE06-D3(BJ)": -1.41, "ωB97M-V": -1.54, "spread": "0.23 eV (15%)"}, "desorption_barrier_of_the_by_product_eV": {"r²SCAN+rVV10": 0.19, "rev-vdW-DF2": 0.18, "optB88-vdW": 0.27, "HSE06-D3(BJ)": 0.21, "ωB97M-V": 0.21, "spread": "0.09 eV (47%)"}, "vibrations": "calculated and estimated", "log10_prefactor_per_second_at_250_C": 11.8}, "other_reactions": [{"equation": "O–[C₃H₉Si]* + GaMe₃ → O–GaMe₂* + [C₃H₉Si]Me, where the inhibitor's group is in square brackets", "doubts": ["Some of these results are doubtful; see the notes after them."], "r²SCAN+rVV10": {"reaction_energy_with_the_by_product_in_the_gas_eV": -0.05}, "notes_on_the_results": {"doubts": ["Other bonds changed too, or an inhibitor was pushed up, and the energies include that."]}}]}}, "comparison": {"about": "These are calculated steps on ideal slabs, and no forecast of whether or where a film grows, even where the methods agree. A rule that we built on such steps called 22 of 50 published cases of selective deposition rightly (44%), where always saying “no selectivity” gets 25. What follows comes from the same states as the rates above. The precursor's uptake is how often an empty site gains it for at least a second. Where the bound molecule stays that long, every collision is assumed to count, less any that a calculated saddle before that state turns back. Otherwise it's the collisions times the chance of its likeliest reaction that leaves its central atom there. It has a range where a product can fall back or carry that atom off, or where the whole molecule, if it ignored its neighbours, would fill most sites but leaves within a second, as the further step that uses that state up takes a second or no time. Where r²SCAN+rVV10 has a by-product leave within that second, its calculated exit is the further step, and gives no range. By our own criterion the inhibitor stays where a lone molecule takes the layer's form within 100 s at 100 Pa, and then can't return to the gas within a second. A form that loses an H to a metal, or an acidic one to a bare metallic nitride's N or a metal's adsorbed O (whose hop to the metal is assumed), stays instead unless it's over 0.2 eV uphill in free energy, with that H adsorbed or gone as H₂ at 0.1 Pa, and always where we lack the H's energy. The layer is then taken to be complete, unless heat removes one of its molecules, or takes one over the top of a scission on a metal (other than a β hydrogen's), within a second, which may only thin it, and the precursor then has no rate. Nor has it where a form that wouldn't last crosses such a top, or loses one of two fragments other than H, sooner than it returns to the gas. Otherwise, where no form stays the surface is taken to be clean, though a few molecules may still break there, and where only another form does, whose layer wasn't calculated, the precursor has no rate. A layer is full by our own cut-off on what a further molecule gains, and a missing molecule's site is as it was before the inhibitor came. Further bonds, cross-links and reactions of a molecule's leftover ligands are left out, and only a few sorts of loss were searched. A form that has given off a by-product is assumed not to return, though on a hydroxylated oxide it might, by taking a neighbouring OH's proton.", "the_inhibitor's_fate": {"Mo(110)": {"note": "These leave out a possible way of decomposing, which wasn't searched.", "r²SCAN+rVV10": ["thins or decomposes", "thins or decomposes", "thins or decomposes"], "rev-vdW-DF2": ["thins or decomposes", "thins or decomposes", "thins or decomposes"], "optB88-vdW": ["thins or decomposes", "thins or decomposes", "thins or decomposes"]}, "SiO₂": {"r²SCAN+rVV10": ["stays", "stays", "is thinned by heat"], "rev-vdW-DF2": ["stays", "stays", "is thinned by heat"], "optB88-vdW": ["stays", "stays", "is thinned by heat"], "HSE06-D3(BJ)": ["stays", "stays", "is thinned by heat"], "ωB97M-V": ["stays", "stays", "is thinned by heat"]}}, "log10_of_the_precursor's_uptake_on_Mo(110)_over_that_on_SiO₂": {"without the inhibitor": {"r²SCAN+rVV10": [0.4, 1.1, 1.8], "rev-vdW-DF2": [1.4, 2.1, 2.6], "optB88-vdW": [0.1, 0.7, 1.3], "spread": [1.3, 1.4, 1.3]}}, "at_250_C": {"the inhibitor": "By r²SCAN+rVV10, on Mo(110) the inhibitor thins or decomposes, and on SiO₂ it stays. On Mo(110) heat breaks up a better-held molecule of the layer in very roughly 10^-10 s (C₅H₁₄NSi* → CH₂* + C₄H₁₂NSi*, -0.3 eV), though its fragments may rejoin. What that leaves can differ from the calculated gap. On Mo(110) H₂O removes a better-held molecule of the layer in about 10^-1 s (C₅H₁₄NSi* + H₂O → SiMe₃(NMe₂) + OH*, +0.4 eV), which may only thin it, as it's crowded. What that leaves can differ from the calculated gap. On SiO₂ the inhibitor's own barrier is rough, as its top is no saddle. On SiO₂ heat removes a better-held molecule of the layer in very roughly 10^1 s (C₃H₉OSi* + H* → C₃H₁₀OSi, +2.2 eV), but that uses up the acidic H, and so only thins it. What that leaves can differ from the calculated gap. On SiO₂ one more molecule would still lower the free energy, by about 0.5 eV. On SiO₂ our full layer is denser than most measured trimethylsilyl layers on silica, so a real one may block far less.", "without the inhibitor": "By r²SCAN+rVV10, on Mo(110) the precursor is taken up by reacting (GaMe₃ → GaMe₂* + Me*), at about 10^4 s⁻¹. On Mo(110) DFT didn't search for a barrier on the way to that path's start, so the rate may be too high. On SiO₂ the precursor is taken up by reacting (O–H* + GaMe₃ → O–GaMe₂* + CH₄), at about 10^3 s⁻¹. Its calculated uptake is at least tenfold faster on Mo(110) by r²SCAN+rVV10 and rev-vdW-DF2, but within tenfold on the two by optB88-vdW. It's over 1 s⁻¹ on both by all 3 methods."}}, "run_times": {"about": "Measured hours of all the calculations that this pair draws on, most of which other records share. A card is a GPU.", "programs": ["dft", "dft", "PET-MAD-S 1.6.0", "simple-dftd3 1.7"], "r²SCAN+rVV10": {"core_hours": 1486.94}, "rev-vdW-DF2": {"core_hours": 156.4}, "optB88-vdW": {"core_hours": 172.35}, "HSE06-D3(BJ)": {"core_hours": 36.23, "card_hours": 0.13}, "ωB97M-V": {"core_hours": 156.6, "card_hours": 0.23}, "searches, and other runs": {"core_hours": 534.18, "card_hours": 0.2}}}